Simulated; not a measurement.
{"formula": "ScZr3Ir2", "space_group": "Pmc2_1", "property": "relaxed structure and formation energy", "method": {"name": "r²SCAN", "program": "dft", "known_error": "On alloys and other crystals with few anions or none in our tests, it missed measured formation enthalpies by 0.05 eV per atom and volumes by 1.5% on average. Its competing phases and elements may have used any of our builds. Put on one zero, their energies agreed within 0.13 meV per atom in nine of ten, but about one magnetic run in fifty ended in another state."}, "notes": ["A learned potential took the relaxation's first steps, and DFT finished it. No distortion of lower symmetry was looked for, except any that an order of spins or orbitals brings, so the crystal may be unstable against one.", "The values with spin–orbit coupling rest on a further run, with no atom moved. All the others leave it out.", "The hull is built from a list of measured and predicted phases of these elements, in the same method. Most of those were relaxed by a learned potential and then loosely by DFT, which in a few left the potential's cell as it was.", "In our tests the cohesive energies of 22 transition metals missed by 0.4 eV per atom on average, and a compound carries its elements' errors in proportion.", "The states at the Fermi level are averaged over about 0.1 eV.", "A label such as Zr1 counts that element's sites, in the structure's order.", "The formation energy is relative to hcp Sc (ferromagnetic in r²SCAN, unlike the real metal; the moments lower that metal by about 40 meV per Sc atom), ω-Zr (lower in r²SCAN than its usual form) and fcc Ir.", "Our list of phases has no other structure of this formula, so none was compared."], "values": {"formation_energy_eV_per_atom": -0.801, "energy_above_hull_meV_per_atom": 0, "cohesive_energy_eV_per_atom": 6.69, "band_gap_eV": 0.0, "states_at_fermi_level_per_eV_per_atom": 0.81, "unenhanced_sommerfeld_coefficient_mJ_per_K2_per_mol_of_atoms": 1.92, "density_g_per_cm3": 9.51, "volume_Å3_per_atom": 20.45, "magnetic_order": "none", "formation_energy_with_spin_orbit_eV_per_atom": -0.804, "band_gap_with_spin_orbit_eV": 0.0, "states_at_fermi_level_with_spin_orbit_per_eV_per_atom": 0.76, "dimensions_of_bonding": 3, "is_polar": true, "nearest_neighbours_Å": {"Zr–Ir": 2.64, "Sc–Ir": 2.65}, "neighbours": {"Sc": "5 Ir (1 at 2.65, 2 at 2.95 and 2 at 3.40 Å), 8 Zr at 3.17 to 3.63 Å and 2 Sc at 3.54 Å", "Zr1": "4 Ir (1 at 2.67, 2 at 2.72 and 1 at 2.78 Å), 2 Sc at 3.19 and 3.43 Å and 6 Zr (2 at 3.19 and 4 at 3.31 Å)", "Zr2": "4 Ir (1 at 2.66, 2 at 2.76 and 1 at 2.77 Å), 4 Sc (2 at 3.17 and 2 at 3.28 Å) and 4 Zr (1 at 3.18, 2 at 3.31 and 1 at 3.50 Å)", "Zr3": "5 Ir (1 at 2.64, 2 at 2.91 and 2 at 3.41 Å), 8 Zr at 3.18 to 3.55 Å and 2 Sc at 3.63 Å", "Ir1": "1 Sc at 2.65 Å and 8 Zr (6 at 2.67 to 2.91 and 2 at 3.41 Å)", "Ir2": "5 Zr at 2.64 to 2.77 Å and 4 Sc (2 at 2.95 and 2 at 3.40 Å)"}, "lowest_mixture_of_other_formulas": [{"formula": "Zr2Ir", "space_group": "Pnma", "share_of_atoms": 0.5, "formation_energy_eV_per_atom": -0.765, "structure_is_from": "Alexandria"}, {"formula": "ScZrIr", "space_group": "Pnma", "share_of_atoms": 0.5, "formation_energy_eV_per_atom": -0.838, "structure_is_by_analogy": true}], "energy_above_that_mixture_meV_per_atom": 0}, "structure": {"cell": {"a": 4.531, "b": 8.142, "c": 6.652}, "sites": [["Sc", "2a", 0, 0.0751, 0], ["Zr", "2a", 0, 0.3311, 0.3623], ["Zr", "2b", 0.5, 0.1629, 0.66], ["Zr", "2b", 0.5, 0.4231, 0.0167], ["Ir", "2a", 0, 0.3372, 0.7635], ["Ir", "2b", 0.5, 0.1671, 0.2595]], "relaxed_in": "r²SCAN", "before_relaxation": {"source": "a calculated one from the Alexandria database", "space_group": "Pmc2_1", "cell": {"a": 4.514, "b": 8.207, "c": 6.681}, "sites": [["Sc", "2a", 0, 0.0744, 0], ["Zr", "2a", 0, 0.3305, 0.361], ["Zr", "2b", 0.5, 0.1641, 0.6619], ["Zr", "2b", 0.5, 0.424, 0.0182], ["Ir", "2a", 0, 0.3389, 0.7646], ["Ir", "2b", 0.5, 0.1638, 0.2591]]}}, "notes_on_the_results": {"notes": ["The relaxed crystal is itself among the listed phases, one from Alexandria.", "No lower state came from starting with parallel or opposed spins."]}, "run_times": {"relaxation_and_ground_state": ["The learned potential PET-MAD, first guess at the structure, which DFT may not use (12 atoms): 13 s on 4 vCPUs (Intel Xeon).", "r²SCAN single point, 8 runs (12 atoms): from 19 s (144 k-points, light settings) to 57 s (144 k-points, spin-polarised, light settings) on 4 vCPUs, summing to 5.5 min.", "r²SCAN single point, 4 runs (12 atoms): from 14 s (144 k-points, spin-polarised, light settings) to 19 s (360 k-points) on 16 vCPUs (AMD EPYC), summing to 65 s.", "r²SCAN relaxation, 2 runs (12 atoms): 22 s (144 k-points, 7 steps) and 29 s (360 k-points, 5 steps) on 16 vCPUs (AMD EPYC).", "r²SCAN single point with band energies (12 atoms, 200 k-points, bands at 176 k-points): 20 s on 16 vCPUs (AMD EPYC).", "r²SCAN single point with density of states (12 atoms, 108 k-points, 864-point k-mesh for the density of states): 21 s on 16 vCPUs (AMD EPYC).", "r²SCAN+SOC single point with density of states (12 atoms, 108 k-points, 864-point k-mesh for the density of states): 59 s on 16 vCPUs (AMD EPYC).", "Together these used 80 vCPU-minutes."]}}